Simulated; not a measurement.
{"formula": "Na3Cd2SbS6", "space_group": "C2/m", "property": "Bader charges", "method": {"name": "r²SCAN, with Bader's analysis of the density", "program": "our DFT code", "known_error": "In our tests on over 100 crystals, our DFT code's and VASP's mean charges of an element differed by 0.01 e in the median, and by about 0.3 e at most, in perchlorates, where our DFT code's match a calculation with all the electrons."}, "notes": ["A Bader charge is not an oxidation state: in a salt it's usually smaller, and in an alloy it also counts how the atoms share the space.", "Our own script averages the atoms' charges, and gives any maximum of the density on a bond between two like atoms of a non-metal or metalloid to those atoms.", "The values leave out spin–orbit coupling."], "caution": "The crystal's structure or ground state is in some doubt; see the notes after the results.", "structure": {"cell": {"a": 6.68, "b": 11.556, "c": 6.968, "beta": 108.84}, "sites": [["Na", "2a", 0, 0, 0], ["Na", "4g", 0, 0.3331, 0], ["Cd", "4h", 0, 0.1667, 0.5], ["Sb", "2d", 0, 0.5, 0.5], ["S", "4i", 0.2621, 0, 0.7174], ["S", "8j", 0.2292, 0.3439, 0.7219]], "relaxed_in": "r²SCAN", "starting_structure": "a calculated one from the Alexandria database"}, "values": {"mean_charges_e": {"Na": 0.86, "Cd": 1.02, "Sb": 1.77, "S": -1.07}, "mean_basin_volumes_Å3": {"Na": 9.4, "Cd": 16.7, "Sb": 15.0, "S": 29.7}}, "ground_state": {"method": "r²SCAN", "program": "our DFT code", "energy_above_hull_meV_per_atom": 15, "magnetic_order": "none"}, "notes_on_the_results": {"notes": ["The remaining notes are on the crystal's structure and ground state.", "Without spin–orbit coupling, a narrow gap in r²SCAN of a compound of Sb, Te, Hg or Tl can be too wide as well as too narrow."]}, "run_times": {"this_property": ["Our DFT code, r²SCAN single point with Bader charges (12 atoms, 180 k-points): 41 s on 4 vCPUs (Intel Xeon)."]}}